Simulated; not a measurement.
{"material": "amorphous Al₀.₇Lu₀.₃O₀.₉₁N₀.₃₉ on GaN", "family": "amorphous insulators on GaN and silicon carbide", "design": {"channel": "GaN", "host": "Al", "guest": "Lu", "share": 0.3, "nitrogen": 0.3}, "what": "one cell of amorphous Al₀.₇Lu₀.₃O₀.₉₁N₀.₃₉", "formula": "Al37Lu16N21O48", "method": "Quenched from the melt with the learned potential PET-MAD, which also gave the vibrations, and relaxed with its cell in r²SCAN (our DFT code). The gap with vibrations is from one snapshot, so its difference from the gap at rest is noisy. A gap is at Γ. It passes over one filled level for every 20 anions, and up to as many empty ones that are spread over fewer than ten atoms. The optical permittivity is from r²SCAN in VASP.", "check_against_measurements": {"summary": "Barriers for holes were compared with 18 photoemission values from three groups, mostly of simple oxides on GaN. A change of insulator within one group's values was 0.63 eV off, against 1.03 eV for predicting no change, but among the metal oxides alone it was hardly better than predicting no change. Barriers for electrons failed the same check (1.6 eV off, no better than no change), and oxynitrides, the interface's own dipole and the other properties are unchecked.", "properties": {"barrier for holes": {"bar": "missed, with an error in a change of 0.63 eV, where 0.5 was allowed and predicting no change gives 1.03", "least_change_taken_as_resolved": "0.65 eV"}}, "failed": {"barrier for electrons": "an error in a change of 1.63 eV, against a bar of 0.50 and 1.60 for predicting no change"}}, "known_limit": "Against 12 measured cases on GaN and SiC, ten of this method's conduction edges were within about 0.8 eV, as often high as low. MgO's was about 3 eV too low, and that of an oxide of Al and Ti 1.5 eV too high. So a change in the barrier for electrons between insulators was no better than predicting none.", "caveats": ["By our own rule, a cell is partly crystallised if its cations' strongest Bragg peak is over half a perfect crystal's. Glassy ones have 0.15 to 0.4 of it, and some lie between.", "The hybrid's gaps of these glasses can miss those of real films by about 2 eV either way. Silica's is 9.9 eV against a measured 8.9 (Afanas'ev and Stesmans, 2000), and MgO's barriers on GaN are 2.3 eV for holes and 0.1 for electrons, against a measured 1.2 and 2.8 (Supardan and colleagues, 2019)."], "quench_ps": 14.1, "partly_crystallised": false, "gap_ev": {"r2scan": 3.355, "hse06": 4.2, "dielectric_dependent_pbe0": 5.169, "dielectric_dependent_pbe0_with_vibrations": 4.95}, "cations": {"Al": {"anions_around": 4.243, "median_bond_angstrom": 1.841}, "Lu": {"anions_around": 6.312, "median_bond_angstrom": 2.268}}, "largest_force_left_ev_angstrom": 0.041, "structure_from_learned_potential": {"lattice_angstrom": [[11.402, 0.0, 0.0], [0.0, 11.402, 0.0], [0.0, 0.0, 11.402]], "sites_fractional": [["Al", 0.39, 0.6316, 0.1599], ["O", 0.7169, 0.1562, 0.8706], ["O", 0.4939, 0.2732, 0.816], ["O", 0.5437, 0.6443, 0.1987], ["Al", 0.2647, 0.2611, 0.5955], ["Al", 0.3133, 0.5776, 0.4182], ["O", 0.1401, 0.5449, 0.8908], ["Lu", 0.7711, 0.814, 0.4321], ["Al", 0.852, 0.086, 0.3601], ["Al", 0.7694, 0.0551, 0.5811], ["Al", 0.4096, 0.3958, 0.2319], ["O", 0.8851, 0.306, 0.1729], ["N", 0.1616, 0.1361, 0.1364], ["O", 0.6416, 0.1538, 0.6362], ["Lu", 0.1506, 0.2036, 0.3286], ["Al", 0.6726, 0.2278, 0.5], ["Al", 0.591, 0.0034, 0.3978], ["N", 0.2561, 0.1541, 0.7243], ["Al", 0.9256, 0.4528, 0.2534], ["Al", 0.533, 0.722, 0.3414], ["N", 0.6662, 0.928, 0.0367], ["Lu", 0.4841, 0.982, 0.9923], ["N", 0.3898, 0.7248, 0.4282], ["N", 0.4036, 0.518, 0.5516], ["N", 0.0306, 0.5857, 0.2102], ["Lu", 0.4085, 0.707, 0.8578], ["O", 0.587, 0.7356, 0.8843], ["Lu", 0.2173, 0.8029, 0.0598], ["O", 0.8984, 0.5831, 0.8186], ["N", 0.5503, 0.877, 0.3046], ["Lu", 0.0422, 0.288, 0.066], ["O", 0.0022, 0.2536, 0.7335], ["O", 0.3705, 0.1429, 0.985], ["Al", 0.2107, 0.0348, 0.5936], ["O", 0.1278, 0.8863, 0.2164], ["O", 0.0739, 0.3618, 0.2687], ["O", 0.3936, 0.2666, 0.5133], ["O", 0.38, 0.4978, 0.8452], ["O", 0.9438, 0.7795, 0.3526], ["Al", 0.5898, 0.1497, 0.7839], ["Al", 0.8283, 0.5395, 0.9602], ["O", 0.7513, 0.7704, 0.2338], ["N", 0.733, 0.0388, 0.2567], ["Lu", 1.0, 0.6374, 0.4627], ["Al", 0.1464, 0.289, 0.7741], ["Al", 0.7134, 0.8001, 0.9485], ["Lu", 0.0551, 0.9193, 0.4151], ["Al", 0.4768, 0.3972, 0.4867], ["Al", 0.4241, 0.1724, 0.3908], ["Lu", 0.9355, 0.7649, 0.1604], ["N", 0.1147, 0.2533, 0.5167], ["O", 0.346, 0.7794, 0.1876], ["O", 0.9313, 0.1862, 0.9477], ["O", 0.0576, 0.0227, 0.6024], ["Al", 0.9843, 0.1696, 0.5934], ["O", 0.867, 0.0789, 0.701], ["N", 0.7571, 0.4932, 0.2197], ["Al", 0.0578, 0.0179, 0.1649], ["Al", 0.8901, 0.4825, 0.6978], ["O", 0.2304, 0.3153, 0.9029], ["O", 0.0725, 0.7757, 0.7573], ["O", 0.9362, 0.9569, 0.0923], ["O", 0.7198, 0.4297, 0.9832], ["Al", 0.2713, 0.4761, 0.9614], ["Al", 0.3272, 0.9795, 0.8001], ["O", 0.1772, 0.4474, 0.0869], ["Al", 0.8588, 0.2068, 0.81], ["Al", 0.3254, 0.1566, 0.134], ["N", 0.2921, 0.9154, 0.6581], ["O", 0.6598, 0.2366, 0.1125], ["O", 0.9519, 0.4609, 0.009], ["O", 0.6083, 0.5165, 0.7757], ["Lu", 0.9276, 0.8841, 0.6973], ["O", 0.7946, 0.8276, 0.8147], ["Lu", 0.4987, 0.9432, 0.625], ["O", 0.9, 0.4866, 0.4049], ["Al", 0.1984, 0.7824, 0.6573], ["Al", 0.1127, 0.4167, 0.5468], ["N", 0.8299, 0.1879, 0.4889], ["Lu", 0.6969, 0.6918, 0.7154], ["Lu", 0.7953, 0.0817, 0.0421], ["O", 0.0508, 0.7102, 0.0006], ["O", 0.8804, 0.9708, 0.4741], ["Al", 0.3509, 0.2169, 0.8533], ["O", 0.2171, 0.0325, 0.4317], ["Al", 0.6063, 0.1458, 0.2211], ["Al", 0.0424, 0.656, 0.8489], ["O", 0.8543, 0.7493, 0.5883], ["Al", 0.4219, 0.6798, 0.5816], ["N", 0.7854, 0.6768, 0.0301], ["Al", 0.749, 0.3635, 0.1233], ["O", 0.6215, 0.3694, 0.546], ["N", 0.3411, 0.2495, 0.2715], ["N", 0.6633, 0.9461, 0.5293], ["O", 0.1208, 0.7788, 0.5223], ["Al", 0.6792, 0.4246, 0.6809], ["O", 0.1636, 0.523, 0.4381], ["O", 0.9969, 0.0776, 0.3026], ["Al", 0.0658, 0.5554, 0.0505], ["O", 0.0121, 0.509, 0.6159], ["O", 0.6478, 0.6634, 0.4278], ["O", 0.7679, 0.5322, 0.6133], ["N", 0.2178, 0.3932, 0.6708], ["Lu", 0.5426, 0.418, 0.9244], ["N", 0.4852, 0.0282, 0.7985], ["O", 0.4284, 0.422, 0.076], ["N", 0.3028, 0.6703, 0.695], ["Al", 0.6696, 0.8993, 0.1947], ["O", 0.4375, 0.0254, 0.4542], ["O", 0.5229, 0.4184, 0.3419], ["Al", 0.3182, 0.5111, 0.6984], ["O", 0.3212, 0.6331, 0.0185], ["Lu", 0.3474, 0.8925, 0.3359], ["O", 0.8046, 0.3526, 0.7427], ["Al", 0.16, 0.4914, 0.2481], ["O", 0.5311, 0.7584, 0.6545], ["Lu", 0.7144, 0.4943, 0.4072], ["Al", 0.7019, 0.6339, 0.1631], ["N", 0.5842, 0.1759, 0.3774], ["O", 0.467, 0.0744, 0.1723], ["N", 0.3182, 0.5287, 0.2651], ["N", 0.3273, 0.8792, 0.927]]}, "structure_after_r2scan": {"lattice_angstrom": [[11.384, -0.133, -0.042], [-0.133, 11.454, 0.052], [-0.042, 0.052, 11.361]], "sites_fractional": [["Al", 0.3884, 0.6378, 0.1604], ["O", 0.7196, 0.1554, 0.87], ["O", 0.4969, 0.2745, 0.8164], ["O", 0.5421, 0.6486, 0.1977], ["Al", 0.2661, 0.2581, 0.599], ["Al", 0.3182, 0.5743, 0.4181], ["O", 0.1417, 0.5435, 0.8946], ["Lu", 0.7688, 0.8137, 0.4349], ["Al", 0.852, 0.0886, 0.3579], ["Al", 0.7704, 0.0558, 0.5826], ["Al", 0.4093, 0.3981, 0.2304], ["O", 0.8779, 0.3068, 0.1753], ["N", 0.1621, 0.1375, 0.1337], ["O", 0.6442, 0.1549, 0.6374], ["Lu", 0.1511, 0.2012, 0.3291], ["Al", 0.6761, 0.2284, 0.5005], ["Al", 0.5917, 0.0053, 0.3994], ["N", 0.2576, 0.1511, 0.7304], ["Al", 0.9218, 0.4502, 0.2511], ["Al", 0.5327, 0.723, 0.3424], ["N", 0.662, 0.9269, 0.0361], ["Lu", 0.4796, 0.9831, 0.9941], ["N", 0.389, 0.724, 0.4273], ["N", 0.4064, 0.5178, 0.5529], ["N", 0.0351, 0.5861, 0.2181], ["Lu", 0.4038, 0.7108, 0.8564], ["O", 0.5841, 0.7265, 0.8879], ["Lu", 0.2156, 0.8059, 0.0591], ["O", 0.9028, 0.5817, 0.819], ["N", 0.5526, 0.8776, 0.3086], ["Lu", 0.041, 0.2914, 0.0713], ["O", 0.0057, 0.2482, 0.7351], ["O", 0.376, 0.146, 0.9893], ["Al", 0.2101, 0.0312, 0.589], ["O", 0.1227, 0.8871, 0.2124], ["O", 0.0718, 0.3578, 0.2689], ["O", 0.3942, 0.2652, 0.5152], ["O", 0.3805, 0.5034, 0.8463], ["O", 0.9407, 0.7764, 0.3513], ["Al", 0.5909, 0.1515, 0.7848], ["Al", 0.8305, 0.5425, 0.9613], ["O", 0.7498, 0.7726, 0.2328], ["N", 0.7319, 0.0438, 0.2517], ["Lu", 0.0111, 0.6287, 0.4402], ["Al", 0.1494, 0.2847, 0.7783], ["Al", 0.7094, 0.7991, 0.9496], ["Lu", 0.0512, 0.9176, 0.4123], ["Al", 0.4779, 0.3971, 0.4896], ["Al", 0.4261, 0.1735, 0.3916], ["Lu", 0.9342, 0.7672, 0.1579], ["N", 0.1172, 0.2478, 0.5181], ["O", 0.3464, 0.7847, 0.1862], ["O", 0.9296, 0.1941, 0.9524], ["O", 0.0578, 0.0188, 0.6017], ["Al", 0.9859, 0.1646, 0.5951], ["O", 0.869, 0.0768, 0.7027], ["N", 0.7544, 0.4957, 0.2173], ["Al", 0.0567, 0.0191, 0.161], ["Al", 0.8944, 0.4862, 0.6943], ["O", 0.2347, 0.3154, 0.9058], ["O", 0.0741, 0.7733, 0.7552], ["O", 0.9341, 0.9581, 0.0869], ["O", 0.7201, 0.4323, 0.9804], ["Al", 0.2757, 0.475, 0.9671], ["Al", 0.3237, 0.9851, 0.7962], ["O", 0.1761, 0.4468, 0.0902], ["Al", 0.8613, 0.2082, 0.8101], ["Al", 0.3258, 0.1577, 0.1359], ["N", 0.2925, 0.9151, 0.6551], ["O", 0.6505, 0.2408, 0.1099], ["O", 0.9503, 0.4658, 0.0196], ["O", 0.6105, 0.5135, 0.7705], ["Lu", 0.9266, 0.8804, 0.7003], ["O", 0.7907, 0.8275, 0.817], ["Lu", 0.4996, 0.9434, 0.6276], ["O", 0.8974, 0.4802, 0.4027], ["Al", 0.1977, 0.7801, 0.6525], ["Al", 0.114, 0.4111, 0.5486], ["N", 0.832, 0.1864, 0.4893], ["Lu", 0.6951, 0.6898, 0.715], ["Lu", 0.7923, 0.0831, 0.043], ["O", 0.0512, 0.7092, 0.0008], ["O", 0.88, 0.9715, 0.4686], ["Al", 0.3538, 0.2179, 0.8572], ["O", 0.2173, 0.0296, 0.4275], ["Al", 0.604, 0.1472, 0.2208], ["Al", 0.0476, 0.6537, 0.8488], ["O", 0.8441, 0.7548, 0.5948], ["Al", 0.4215, 0.68, 0.5813], ["N", 0.7867, 0.6786, 0.0301], ["Al", 0.7445, 0.3655, 0.1216], ["O", 0.6236, 0.3679, 0.5457], ["N", 0.3424, 0.2506, 0.272], ["N", 0.6641, 0.9478, 0.5308], ["O", 0.1212, 0.7752, 0.5157], ["Al", 0.6841, 0.423, 0.6801], ["O", 0.1693, 0.5128, 0.4345], ["O", 0.9955, 0.078, 0.2972], ["Al", 0.0701, 0.5574, 0.0543], ["O", 0.016, 0.5079, 0.6099], ["O", 0.6445, 0.662, 0.4299], ["O", 0.7711, 0.533, 0.6115], ["N", 0.2198, 0.3891, 0.6725], ["Lu", 0.5414, 0.423, 0.9223], ["N", 0.4846, 0.03, 0.8], ["O", 0.4199, 0.4232, 0.0715], ["N", 0.3001, 0.6684, 0.6912], ["Al", 0.6682, 0.9005, 0.1956], ["O", 0.4391, 0.0262, 0.4552], ["O", 0.5217, 0.42, 0.3436], ["Al", 0.3187, 0.5106, 0.6988], ["O", 0.3183, 0.6359, 0.0201], ["Lu", 0.3498, 0.8933, 0.3376], ["O", 0.8103, 0.3528, 0.74], ["Al", 0.1616, 0.487, 0.2518], ["O", 0.529, 0.7594, 0.6579], ["Lu", 0.7114, 0.4959, 0.4064], ["Al", 0.6997, 0.6362, 0.1619], ["N", 0.5865, 0.1769, 0.3775], ["O", 0.4617, 0.0709, 0.1794], ["N", 0.3204, 0.5298, 0.264], ["N", 0.3227, 0.8822, 0.9237]]}, "run_times": ["r²SCAN and HSE06 on the channel's crystal in our DFT code (4 atoms): 11 s on 16 vCPUs (Intel Xeon).", "melt, quench and vibrations of the glass with PET-MAD, 6 runs (122 atoms): 2,186 to 2,506 s each on 4 vCPUs (AMD EPYC).", "r²SCAN relaxation of the glass in our DFT code, 6 runs (122 atoms): 172 to 627 s each on 16 vCPUs (AMD EPYC, Intel Xeon).", "levels of the glass in our DFT code, once with HSE06 and twice with dielectric-dependent PBE0, 6 runs (122 atoms): 349 to 1,101 s each on 16 vCPUs (AMD EPYC, Intel Xeon).", "melt and quench of the insulator on the channel with PET-MAD, 10 runs (298 atoms): 1,158 to 2,113 s each on 16 vCPUs (AMD EPYC).", "r²SCAN relaxation of the stack in our DFT code, 10 runs (388 atoms): 337 to 1,440 s each on 16 vCPUs (AMD EPYC, Intel Xeon)."]}